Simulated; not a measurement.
{"material": "amorphous SiO₂/largely crystalline HfO₂ with an oxide layer of 75% Te and 25% La", "family": "dipole layers between amorphous silica and largely crystalline hafnia", "design": {"dopant": "Te", "codopant": "La", "share": 25}, "added_cations_1e14_per_cm2": {"La": 1.81, "Te": 5.44}, "method": "Learned potentials made this structure. NEP89 quenched the two films, and PET-MAD relaxed them, and then, with every mass set to 25 u, melted the middle of the stack at 5000 K, held it at 3200 K for 4.5 ps, cooled it to 1400 K in 9 ps and then to 100 K, and relaxed it. r²SCAN at 500 eV (PAW, Γ point, dipole correction) then relaxed it for up to 12 steps, towards 0.12 eV/Å. Atoms tagged 0 stayed where the potentials put them, and those tagged 2 moved as one body. The undoped stacks' and crystalline oxides' values were calculated beforehand in the DFT code, with the same PAW files. A threshold shift is the vacuum step of a blank, which is the same stack with a layer of HfO₂, less this stack's.", "check_against_measurements": "This method missed its check: for six elements, differences between mean shifts were 0.32 V off, where 0.25 was allowed and predicting no change gives 0.44. That supports a large change's direction, and not its size. The other quantities are unchecked. No measured shift was compared for Te.", "limits": "There is no silicon channel, gate metal or fixed charge, and the layer was put at the interface by hand. The potentials have no explicit long-range electrostatics. PET-MAD's energies favour large dipoles more than r²SCAN's do, so it probably exaggerates differences between layers. The slab's free faces can set its gap. The melt's height is fixed by an assumed volume for each oxide, which the added thickness mostly repeats.", "note": "This is one small glass. Its step scatters from glass to glass by 0.6 to 1.2 V, depending on the layer, so only the mean of many is a prediction. A state's shares are as the DFT code divides it among the atoms, and another division would give other shares.", "zero_of_the_shifts": "The blank only adds HfO₂ to HfO₂, which should shift nothing, yet its vacuum step lies 0.26 ± 0.05 V from that of the stack with no layer, for an unknown cause. So the zero of these shifts is unsure by about that much, and those from the blank were mostly more negative than the measured ones.", "threshold_shift_of_all_cells_V": {"mean": -0.716, "standard_error": 0.081, "cells": 128, "mean_from_the_stack_with_no_layer": -0.451}, "r2SCAN": {"vacuum_step_hafnia_less_silica_eV": -1.27, "slab_gap_eV": 3.418, "highest_filled_state_shares": {"Si": 0.01, "O": 0.75, "Hf": 0.01, "La": 0.02, "Te": 0.21}, "lowest_empty_state_shares": {"Si": 0.0, "O": 0.42, "Hf": 0.07, "La": 0.01, "Te": 0.51}, "threshold_shift_V": -0.134, "largest_force_left_eV_per_angstrom": 0.053, "dopants": {"La": {"effective_coordination_number": 5.22, "oxygen_bond_angstrom": 2.394, "share_of_its_oxygens_on_Si": 0.45, "share_of_its_oxygens_on_Hf": 0.18}, "Te": {"effective_coordination_number": 3.03, "oxygen_bond_angstrom": 1.885, "share_of_its_oxygens_on_Si": 0.39, "share_of_its_oxygens_on_Hf": 0.28}}, "Si_O_Si_bridges": 40, "oxygens_on_one_Si": 16, "O_O_bonds": 0}, "structure_from_the_learned_potentials": {"cell_angstrom": [10.5, 10.5, 30.0], "elements": "Si O Si O O Si Si O Si O O O O Si O Si O O O O Si O Si O O Si Si Si O O O O Si O O Si O O O Si O O O Si O Si O O O O O O O Si Si O O O O O O O Si Si Si O Si O O Si O O O Hf O O O Hf Hf O Hf O O O O O O O O O O Hf O O O Hf O O O Hf O O O O O Hf O O O Hf O Hf O Hf Hf O Hf O O O O O Hf Hf O Hf Hf O O O Hf O Hf Hf O O Hf O O O Hf O Hf Hf La O O O O O Te O O Te O Te Te O O La Te O O O Te O O", "tags": "00001100011011111111101000011110101011010100110101001100111000000000110012211121221212212221111111212211222122122122121112221111221221122122211111111111111111111111111", "positions_angstrom": [[4.75, 7.036, 8.71], [2.42, 5.132, 5.964], [0.911, 1.338, 6.229], [9.968, 1.146, 5.46], [7.962, 9.086, 10.542], [7.402, 5.695, 9.374], [4.015, 5.354, 6.341], [6.361, 6.863, 8.92], [9.177, 10.267, 5.893], [2.168, 8.474, 11.931], [4.139, 9.819, 11.007], [8.077, 5.046, 8.062], [0.997, 2.954, 12.175], [3.563, 0.795, 10.589], [6.844, 4.506, 10.337], [9.009, 7.87, 10.811], [2.631, 4.308, 10.684], [9.374, 7.852, 12.387], [4.337, 1.069, 9.215], [2.244, 8.709, 9.343], [1.552, 4.658, 9.491], [4.184, 5.686, 7.95], [3.208, 8.534, 10.634], [8.884, 2.545, 8.174], [4.571, 6.675, 5.553], [6.017, 2.934, 6.316], [1.333, 4.062, 6.557], [8.11, 0.19, 10.646], [10.292, 8.249, 9.905], [6.503, 2.731, 12.299], [1.911, 0.525, 10.609], [9.097, 10.41, 7.533], [10.398, 4.082, 11.68], [2.568, 8.235, 5.572], [3.64, 2.049, 11.587], [8.727, 3.839, 7.201], [7.664, 1.15, 17.253], [6.897, 0.971, 9.918], [7.56, 3.459, 6.112], [5.142, 6.214, 17.652], [10.188, 4.301, 6.564], [8.229, 0.518, 12.232], [1.618, 2.688, 5.723], [0.97, 7.788, 8.925], [1.404, 6.244, 9.15], [6.864, 2.551, 17.123], [4.386, 8.223, 7.649], [2.137, 4.157, 17.154], [6.209, 0.022, 7.568], [9.508, 0.718, 9.965], [0.701, 8.116, 7.39], [10.209, 9.089, 5.372], [0.102, 4.18, 10.059], [2.635, 3.304, 12.032], [6.171, 10.5, 5.938], [0.667, 1.459, 7.828], [8.487, 6.452, 10.3], [3.184, 3.605, 13.494], [4.155, 7.291, 10.212], [5.818, 1.536, 5.477], [7.659, 10.104, 5.362], [1.819, 3.884, 8.079], [4.148, 8.184, 6.027], [5.887, 1.155, 8.678], [1.2, 8.951, 6.086], [4.926, 4.071, 5.924], [9.696, 1.158, 8.418], [5.078, 9.391, 5.437], [8.869, 3.621, 11.944], [7.295, 4.135, 11.863], [1.77, 10.483, 6.098], [5.759, 2.565, 7.887], [3.798, 9.617, 18.971], [4.276, 2.546, 24.213], [0.276, 9.55, 22.625], [6.637, 4.315, 20.884], [2.232, 0.339, 13.55], [5.206, 9.542, 20.485], [6.942, 7.796, 23.11], [1.007, 2.549, 18.882], [4.278, 6.045, 24.212], [3.133, 0.797, 24.635], [8.023, 7.61, 17.117], [5.575, 7.795, 24.583], [9.635, 8.512, 14.895], [0.278, 6.048, 22.625], [5.526, 9.549, 22.627], [6.657, 7.692, 20.93], [0.323, 4.296, 24.58], [8.052, 2.546, 22.822], [8.054, 6.047, 22.82], [2.588, 4.367, 19.269], [6.595, 9.499, 19.068], [8.976, 6.014, 19.036], [1.38, 6.102, 19.106], [5.231, 6.087, 20.593], [9.375, 4.324, 20.812], [1.415, 0.87, 20.915], [8.382, 4.297, 24.633], [10.459, 6.074, 20.526], [5.523, 2.548, 22.626], [3.134, 7.797, 24.634], [9.357, 0.729, 20.807], [1.395, 7.859, 20.962], [0.273, 2.545, 22.622], [9.527, 2.545, 24.209], [3.131, 4.297, 24.638], [5.135, 7.788, 17.193], [5.573, 4.296, 24.582], [9.53, 9.546, 24.213], [8.856, 2.532, 19.194], [9.527, 6.045, 24.21], [0.326, 0.798, 24.582], [7.923, 4.317, 19.258], [1.691, 4.297, 23.109], [2.804, 9.548, 22.823], [2.641, 0.743, 19.258], [5.526, 6.046, 22.625], [6.821, 7.709, 14.681], [9.367, 7.818, 20.713], [4.105, 0.798, 20.755], [8.384, 0.798, 24.637], [4.278, 9.547, 24.212], [6.941, 0.797, 23.111], [5.173, 5.258, 16.427], [10.491, 9.539, 20.518], [7.949, 7.858, 19.185], [4.134, 10.108, 15.937], [2.801, 2.548, 22.824], [2.805, 6.046, 22.823], [5.147, 2.557, 20.474], [5.574, 0.798, 24.584], [1.69, 0.796, 23.108], [2.53, 7.916, 19.148], [6.248, 2.681, 18.716], [8.053, 9.547, 22.829], [1.692, 7.797, 23.109], [6.616, 0.901, 20.879], [8.384, 7.794, 24.636], [0.325, 7.798, 24.581], [6.94, 4.297, 23.109], [1.404, 4.204, 20.925], [7.903, 0.664, 19.239], [10.343, 2.524, 20.606], [3.93, 1.741, 14.8], [1.307, 9.588, 19.006], [4.101, 4.388, 20.713], [0.26, 5.517, 12.325], [6.953, 5.222, 12.941], [2.441, 7.943, 17.06], [7.286, 1.538, 13.571], [2.235, 1.347, 16.897], [3.588, 2.567, 19.077], [10.443, 6.913, 13.746], [9.422, 5.727, 14.704], [0.978, 2.727, 16.951], [3.819, 8.311, 15.839], [7.779, 3.925, 17.167], [5.961, 2.597, 15.782], [7.145, 5.383, 15.175], [1.189, 10.189, 12.202], [9.1, 9.552, 18.923], [6.368, 6.082, 18.793], [4.081, 7.752, 20.606], [7.924, 8.826, 15.669], [5.764, 0.549, 13.726], [3.894, 6.003, 18.723]]}, "structure_after_r2SCAN": {"cell_angstrom": [10.5, 10.5, 30.0], "elements": "Si O Si O O Si Si O Si O O O O Si O Si O O O O Si O Si O O Si Si Si O O O O Si O O Si O O O Si O O O Si O Si O O O O O O O Si Si O O O O O O O Si Si Si O Si O O Si O O O Hf O O O Hf Hf O Hf O O O O O O O O O O Hf O O O Hf O O O Hf O O O O O Hf O O O Hf O Hf O Hf Hf O Hf O O O O O Hf Hf O Hf Hf O O O Hf O Hf Hf O O Hf O O O Hf O Hf Hf La O O O O O Te O O Te O Te Te O O La Te O O O Te O O", "tags": "00001100011011111111101000011110101011010100110101001100111000000000110012211121221212212221111111212211222122122122121112221111221221122122211111111111111111111111111", "positions_angstrom": [[4.75, 7.036, 8.71], [2.42, 5.132, 5.964], [0.911, 1.338, 6.229], [9.968, 1.146, 5.46], [7.986, 9.111, 10.626], [7.399, 5.703, 9.358], [4.015, 5.354, 6.341], [6.361, 6.863, 8.92], [9.177, 10.267, 5.893], [2.138, 8.491, 11.916], [4.123, 9.838, 11.029], [8.077, 5.046, 8.062], [0.903, 2.894, 12.04], [3.552, 0.819, 10.614], [6.791, 4.492, 10.246], [9.021, 7.871, 10.813], [2.575, 4.316, 10.613], [9.509, 7.815, 12.351], [4.349, 1.097, 9.255], [2.24, 8.715, 9.34], [1.492, 4.67, 9.45], [4.184, 5.686, 7.95], [3.2, 8.55, 10.637], [8.884, 2.545, 8.174], [4.571, 6.675, 5.553], [6.017, 2.934, 6.316], [1.333, 4.062, 6.557], [8.112, 0.222, 10.682], [10.269, 8.254, 9.863], [6.405, 2.836, 12.298], [1.91, 0.532, 10.601], [9.097, 10.41, 7.533], [10.314, 4.053, 11.591], [2.568, 8.235, 5.572], [3.575, 2.085, 11.631], [8.727, 3.839, 7.201], [7.587, 1.758, 16.898], [6.9, 0.967, 9.912], [7.56, 3.459, 6.112], [4.97, 6.783, 17.275], [10.188, 4.301, 6.564], [8.191, 0.638, 12.248], [1.618, 2.688, 5.723], [0.97, 7.788, 8.925], [1.388, 6.25, 9.129], [6.776, 3.153, 16.778], [4.386, 8.223, 7.649], [1.892, 4.835, 16.796], [6.209, 0.022, 7.568], [9.506, 0.726, 9.969], [0.701, 8.116, 7.39], [10.209, 9.089, 5.372], [0.028, 4.195, 9.978], [2.515, 3.346, 11.942], [6.171, 10.5, 5.938], [0.667, 1.459, 7.828], [8.47, 6.458, 10.303], [2.964, 3.83, 13.379], [4.147, 7.306, 10.206], [5.818, 1.536, 5.477], [7.659, 10.104, 5.362], [1.819, 3.884, 8.079], [4.148, 8.184, 6.027], [5.887, 1.155, 8.678], [1.2, 8.951, 6.086], [4.926, 4.071, 5.924], [9.696, 1.158, 8.418], [5.078, 9.391, 5.437], [8.784, 3.626, 11.869], [7.224, 4.178, 11.78], [1.77, 10.483, 6.098], [5.759, 2.565, 7.887], [3.612, 10.253, 18.619], [4.062, 3.207, 23.838], [0.062, 10.211, 22.25], [6.43, 4.953, 20.512], [2.245, 0.338, 13.506], [5.012, 10.194, 20.114], [6.728, 8.457, 22.736], [0.813, 3.155, 18.478], [4.064, 6.706, 23.837], [2.919, 1.458, 24.26], [7.95, 8.237, 16.777], [5.361, 8.455, 24.208], [10.006, 8.589, 14.772], [0.064, 6.709, 22.25], [5.312, 10.21, 22.252], [6.455, 8.337, 20.556], [0.109, 4.957, 24.205], [7.838, 3.207, 22.447], [7.84, 6.707, 22.445], [2.395, 5.024, 18.895], [6.412, 10.153, 18.713], [8.793, 6.669, 18.695], [1.201, 6.759, 18.758], [5.036, 6.737, 20.216], [9.181, 4.979, 20.463], [1.223, 1.528, 20.532], [8.168, 4.957, 24.258], [10.264, 6.732, 20.159], [5.309, 3.208, 22.251], [2.92, 8.458, 24.259], [9.163, 1.377, 20.452], [1.192, 8.527, 20.592], [0.059, 3.206, 22.247], [9.313, 3.206, 23.835], [2.917, 4.958, 24.263], [5.005, 8.33, 16.748], [5.359, 4.956, 24.207], [9.316, 10.206, 23.838], [8.666, 3.184, 18.858], [9.313, 6.706, 23.835], [0.112, 1.458, 24.207], [7.748, 4.976, 18.923], [1.477, 4.957, 22.734], [2.59, 10.208, 22.448], [2.459, 1.394, 18.871], [5.312, 6.707, 22.25], [7.183, 8.231, 14.218], [9.169, 8.484, 20.358], [3.909, 1.457, 20.369], [8.17, 1.459, 24.262], [4.064, 10.207, 23.837], [6.727, 1.457, 22.737], [5.027, 5.764, 16.103], [10.308, 10.2, 20.139], [7.774, 8.521, 18.826], [3.972, 10.689, 15.906], [2.587, 3.208, 22.449], [2.591, 6.706, 22.448], [4.952, 3.211, 20.095], [5.36, 1.459, 24.209], [1.476, 1.456, 22.733], [2.34, 8.569, 18.792], [6.079, 3.262, 18.327], [7.839, 10.208, 22.454], [1.478, 8.457, 22.734], [6.413, 1.562, 20.519], [8.17, 8.454, 24.262], [0.111, 8.458, 24.206], [6.726, 4.957, 22.734], [1.201, 4.843, 20.537], [7.723, 1.308, 18.898], [10.159, 3.176, 20.23], [3.926, 2.103, 14.595], [1.126, 10.244, 18.618], [3.895, 5.046, 20.346], [0.248, 5.443, 12.27], [6.93, 5.378, 12.744], [2.288, 8.508, 16.71], [7.26, 1.713, 13.581], [2.094, 2.005, 16.527], [3.408, 3.231, 18.697], [10.575, 6.853, 13.679], [9.42, 5.811, 14.633], [0.82, 3.36, 16.555], [3.642, 8.951, 15.517], [7.652, 4.543, 16.843], [5.956, 3.147, 15.382], [7.046, 5.953, 14.882], [1.171, 10.206, 12.187], [8.926, 10.203, 18.553], [6.192, 6.7, 18.421], [3.881, 8.389, 20.239], [8.3, 9.259, 15.25], [5.777, 0.692, 13.766], [3.72, 6.637, 18.344]]}, "run_times": ["melt and quench of 2 cells with the learned potential PET-MAD, 64 runs (167 atoms): 2,096 to 5,328 s each on 4 vCPUs (AMD EPYC, Intel Xeon).", "r²SCAN relaxation, 128 runs (167 atoms): 142 to 1,165 s each on 16 vCPUs (AMD EPYC, Intel Xeon).", "HSE06 single point, 4 runs (167 atoms): 651 to 1,505 s each on 16 vCPUs (AMD EPYC, Intel Xeon)."]}